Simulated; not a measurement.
{"formula": "Ti6NiC4", "space_group": "Cmcm", "property": "plasma frequency and Fermi velocity", "method": {"name": "r²SCAN", "program": "The DFT code and BoltzTraP2 26.3.1", "known_error": "In our tests on 28 metals, its plasma frequencies missed the measured ones by 13% in the median and were mostly too high, most of all in the magnets Fe and FeSn, at 1.7 and 2.6 times the measured."}, "notes": ["BoltzTraP2 interpolated the bands from 1104 irreducible k-points. The sums over the Fermi surface are at 300 K, without spin–orbit coupling. The plasma frequency is Drude's, unscreened. All electrons are taken to have one mean free path λ, which isn't calculated. Correlations that make electrons heavier are left out."], "structure": {"cell": {"a": 3.078, "b": 10.214, "c": 16.184}, "sites": [["Ti", "4a", 0, 0, 0], ["Ti", "4c", 0, 0.1625, 0.25], ["Ti", "8f", 0, 0.2753, 0.5782], ["Ti", "8f", 0, 0.4601, 0.1522], ["Ni", "4c", 0, 0.8394, 0.25], ["C", "8f", 0, 0.0909, 0.1233], ["C", "8f", 0, 0.3615, 0.0404]], "relaxed_in": "r²SCAN", "starting_structure": "a calculated one from the Alexandria database"}, "values": {"plasma_frequency_eV": 2.8, "rms_fermi_velocity_1e5_m_per_s": 3.32, "resistivity_times_mean_free_path_1e-16_ohm_m2": 22.3, "lowest_plasma_frequency_eV": 1.58, "highest_plasma_frequency_eV": 3.87, "resistivity_times_mean_free_path_along_best_axis_1e-16_ohm_m2": 11.9, "resistivity_times_mean_free_path_along_worst_axis_1e-16_ohm_m2": 56.4}, "ground_state": {"method": "r²SCAN", "program": "dft", "energy_above_hull_meV_per_atom": 18, "magnetic_order": "none"}, "notes_on_the_results": {"notes": ["The plasma frequency is 3.87 eV along a, 2.46 along b and 1.58 along c, with a root mean square of 2.80. On their own k-mesh, these sums have 0.31 states per eV and atom at the Fermi level.", "The resistivity times λ is 11.9 × 10⁻¹⁶ Ω m² along a, 30.9 along b and 56.4 along c, with a harmonic mean of 22.3."]}, "run_times": {"this_property": ["r²SCAN single point with band energies, 8 runs (22 atoms, 216 k-points): from 20 s (bands at 72 k-points) to 47 s (bands at 404 k-points) on 16 vCPUs (AMD EPYC), summing to 5.0 min.", "BoltzTraP2, band interpolation and Boltzmann transport, 4 runs (22 atoms, 9 bands): from 3 s (72 irreducible k-points) to 7 s (1,104 irreducible k-points) on 4 vCPUs (AMD EPYC), summing to 17 s.", "Together these used 81 vCPU-minutes."]}}